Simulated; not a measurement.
{"formula": "ZnSiAs2", "space_group": "I-42d", "property": "surface energy and band edges", "of": {"face": "(1 0 1)", "termination": "half a plane of As, with Zn at 0.62 Å beneath it as cut"}, "method": {"name": "r²SCAN on a slab, with HSE06 for the band edges that are marked so", "program": "dft", "known_error": "In our tests on ten faces, ionisation energies were on average 0.4 eV off in HSE06 and 0.8 in r²SCAN, and up to 1.1 and 1.7 too low (MgO), and seven faces' affinities 0.3 and 0.4 eV off on average, and up to 0.9 and 1.2; the surface energy is untested."}, "notes": ["The band edges are the crystal's own, and leave out the face's states in the gap.", "The cut leaves half of one plane on each side, and a face that ends in a whole plane can have very different values.", "The cut breaks 8.7 Zn–As (2.45 Å) and 2.9 Si–As (2.37 Å) bonds per nm², for the two new faces together.", "The slab is bare and stoichiometric. A learned potential (PET-OMat) chose its cut and starting positions, from which r²SCAN relaxed it, with its middle held. A reconstruction may have been missed.", "The remaining notes are on the crystal's structure and ground state.", "The gap in r²SCAN is typically 20 to 30% too narrow, by our tests."], "caution": "Some of these results are doubtful; see the notes after them.", "values": {"surface_energy_J_per_m2": 0.85, "ionisation_energy_eV": 4.84, "electron_affinity_eV": 3.41, "ionisation_energy_hse06_eV": 5.01, "electron_affinity_hse06_eV": 3.24, "gap_at_face_eV": 1.17, "empty_surface_states_below_conduction_bottom_eV": 0.26, "tensile_surface_stress_averaged_over_directions_N_per_m": 1.8, "outer_atoms_move_out_from_slab_middle_A": {"As": -0.21}}, "structure": {"cell": {"a": 5.606, "c": 10.926}, "sites": [["Zn", "4a", 0, 0, 0], ["Si", "4b", 0, 0, 0.5], ["As", "8d", 0.2628, 0.25, 0.125]], "relaxed_in": "r²SCAN", "starting_structure": "a calculated one from the Materials Project", "slab": {"atoms": 80, "thickness_A": 24.9, "surface_cell": {"a": 5.61, "b": 12.28, "gamma": 90.0}}}, "ground_state": {"method": "r²SCAN", "program": "dft", "energy_above_hull_meV_per_atom": 0, "magnetic_order": "none"}, "notes_on_the_results": {"notes": ["Relaxing forms new Zn–Si bonds of 2.41 Å.", "It moves Zn atoms by up to 2.2 Å, so the values are of a face that has rearranged, and may no longer end as it was cut."]}, "run_times": {"this_property": ["The learned potential PET-OMat, first guess at the structure, which DFT may not use (8 atoms): 8 s on 4 vCPUs (AMD EPYC).", "The learned potential PET-OMat, screening and relaxations of candidate slabs, 3 runs (at most 128 atoms): from 46 s (1 face) to 2.8 min (13 faces) on 16 vCPUs (Intel Xeon), summing to 4.4 min.", "r²SCAN relaxation in a fixed cell, 6 runs (cell with vacuum): from 65 s (24 atoms, 9 k-points, 3 steps) to 12 min (64 atoms, 8 k-points, 5 steps) on 16 vCPUs, summing to 31 min.", "r²SCAN single point, 9 runs: from 10 s (8 atoms, 80 k-points) to 6.5 min (8 atoms, 1,170 k-points) on 4 vCPUs, summing to 18 min.", "r²SCAN single point, 11 runs: from 28 s (40 atoms, 12 k-points, cell with vacuum) to 7.2 min (40 atoms, 90 k-points, cell with vacuum) on 16 vCPUs, summing to 25 min.", "r²SCAN single point with band energies, 3 runs (cell with vacuum): from 3.6 min (40 atoms, 9 k-points, bands at 20 k-points) to 28 min (80 atoms, 8 k-points, bands at 18 k-points) on 16 vCPUs, summing to 35 min.", "r²SCAN single point with band energies, 2 runs (8 atoms, bands at 1 k-point): 11 s (5×5×5 k-mesh) and 16 s (75 k-points) on 4 vCPUs (Intel Xeon).", "HSE06 single point with band energies (8 atoms, 5×5×5 k-mesh, bands at 3 k-points): 1.8 min on 16 vCPUs (Intel Xeon).", "HSE06 single point, 3 runs (cell with vacuum): from 4.1 min (24 atoms, 4 k-points) to 55 min (48 atoms, 3 k-points) on 16 vCPUs, summing to 1.9 h.", "Together these used 57 vCPU-hours.", "These runs were for 5 cuts of its faces together."]}}